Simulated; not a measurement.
{"formula": "EuCrTeO6", "space_group": "P-31c", "property": "magnetic ground state among collinear orders", "method": {"name": "r²SCAN", "program": "dft", "known_error": "On insulators without a U in our tests, it told rightly whether a magnet has a net moment or is an antiferromagnet in 124 of 135, missed measured ordered moments by 0.4 μB on average, and gave an order to 9 of 22 that really have none. Its competing phases and elements may have used one too. Put on one zero, their energies agreed within 0.13 meV per atom in nine of ten, but about one magnetic run in fifty ended in another state."}, "notes": ["The moments are spins alone, and a site's is that within a sphere whose radius is about 0.4 of its atom's shortest bond.", "The values with spin–orbit coupling rest on a further run, with no atom moved and the spins started along c. All the others leave it out.", "r²SCAN puts Eu's filled 4f levels too high, which narrows the gap of a compound of divalent Eu or closes it, and its volume can be 5% too small. It also binds trivalent Eu too weakly, by about 0.6 eV for each Eu atom beyond its usual error, in our test against measurement.", "Beside the open 4f shell of trivalent Ce, Eu or Yb, the gap in r²SCAN usually opens at the 4f levels, and was 4 to 8 times too narrow in our tests on five oxides."], "caution": "Some of these results are doubtful; see the notes after them.", "structure": {"cell": {"a": 5.128, "c": 10.121}, "sites": [["Eu", "2b", 0, 0, 0], ["Cr", "2c", "1/3", "2/3", 0.25], ["Te", "2d", "2/3", "1/3", 0.25], ["O", "12i", 0.0053, 0.3721, 0.6438]], "relaxed_in": "r²SCAN", "starting_structure": "a calculated one from the Materials Project"}, "values": {"magnetic_order": "ferromagnetic", "kind_of_order_is_decided_in_this_method": false, "net_moment_μB_per_formula_unit": 9.0, "magnetisation_T": 0.91, "site_moments_μB": {"Eu": 6.15, "Cr": 2.25}, "with_spin_orbit": {"sizes_of_spin_moments_μB": {"Eu": 6.11, "Cr": 2.25}, "net_spin_moment_μB_per_formula_unit": 8.97}, "without_it_on_the_same_k_points": {"sizes_of_spin_moments_μB": {"Eu": 6.15, "Cr": 2.25}, "net_spin_moment_μB_per_formula_unit": 9.0}, "list_of_orders_from_another_structure_or_filling": [{"order": "parallel spins", "energy_meV_per_magnetic_atom": 0}, {"order": "spins opposed in half of the Cr–Cr pairs at 5.12 Å, 2/3 at 5.86 Å and none of the Eu–Eu pairs at 5.06 Å", "energy_meV_per_magnetic_atom": 4.3}, {"order": "spins opposed in all of the Cr–Cr pairs at 5.12 Å, 2/3 at 5.86 Å and none of the Eu–Eu pairs at 5.06 Å", "energy_meV_per_magnetic_atom": 5.8}, {"order": "Cr opposed to Eu", "energy_meV_per_magnetic_atom": 54}]}, "ground_state": {"method": "r²SCAN", "program": "dft", "energy_above_hull_meV_per_atom": 0}, "notes_on_the_results": {"notes": ["By their coarse meshes of k-points, the list's energies can be several meV off.", "The runs in the list of orders had another structure, spin state or filling of the orbitals than the ground state, so their energies don't measure the coupling of its spins.", "Learned potentials relaxed some other structures of this formula and put them higher, and DFT didn't calculate them, so one may still be lower.", "Its Eu has a moment of about 6 μB, which marks it as trivalent, or nearly so. The real trivalent ion has no moment in its ground state, since its orbital moment, which is left out here, cancels its spin. r²SCAN also puts its one empty majority-spin 4f level at or just above the Fermi level, which closes any real gap or makes it far too narrow.", "The magnetic order is undecided, since the lowest states are too close to rank with confidence. One of them has opposed spins and no net moment, and the values are for another.", "This is the lowest state found from 20 collinear starts. The list's distances and energies, per Eu or Cr atom, are from rougher runs with fewer k-points, on one structure close to the final one. With the two compared states relaxed and with the full k-points, the best other state lies 1.8 meV per Eu or Cr atom higher. The list leaves out further states, from +9.7 up.", "Parallel spins gain 31 meV per Eu or Cr atom on leaving the crystal's symmetry, under which the electrons share a degenerate level's orbitals equally. That comes from filling some of those orbitals rather than others, together with the distortion, and mostly from the filling if the atoms hardly move.", "A distortion to a lower symmetry strains the crystal by up to 0.3%, which is averaged out in the structure that is given."]}}